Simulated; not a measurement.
{"formula": "Sr2AsH", "space_group": "P2_1/c", "property": "effective masses", "method": {"name": "r²SCAN+rVV10 without spin–orbit coupling or phonons, as the bare bands' conductivity masses, averaged over each edge's carriers at 300 K", "program": "The DFT code and BoltzTraP2 26.3.1", "known_error": "In our tests against HSE06 with spin–orbit coupling, r²SCAN's mean masses were 8% off for the electrons of 12 semiconductors and 13% off for the holes of nine, which were mostly too light."}, "notes": ["A carrier's mass is the harmonic mean over directions.", "The distance to the next band is the least at one k-point, among the states within 0.1 eV of the edge.", "Coordinates of k are in the reciprocal axes of the conventional cell.", "The remaining notes are on the crystal's structure and ground state.", "The gap in r²SCAN+rVV10 is typically 20 to 30% too narrow, by our tests."], "values": {"electron_mass_mₑ": 1.0, "electron_masses_by_direction_mₑ": {"along [101]": 0.56, "along b": 1.3, "along [10−1]": 2.4}, "electron_density_of_states_mass_mₑ": 1.8, "effective_density_of_conduction_states_at_300_K_per_cm3": 6.2e+19, "conduction_bottom_at": "near k = (0, 0.25, 0)", "distance_to_the_next_conduction_band_eV": 0.0, "hole_mass_mₑ": 0.8, "hole_masses_by_direction_mₑ": {"at 14° from [10−1]": 0.45, "along b": 0.77, "at 16° from [101]": 4.1}, "hole_density_of_states_mass_mₑ": 1.1, "effective_density_of_valence_states_at_300_K_per_cm3": 2.9e+19, "valence_top_at": "zone-boundary point k = (0.5, 0, 0)", "distance_to_the_next_valence_band_eV": 0.21}, "structure": {"cell": {"a": 7.348, "b": 8.028, "c": 7.164, "beta": 103.19}, "sites": [["Sr", "4e", 0.0716, 0.1221, 0.263], ["Sr", "4e", 0.4145, 0.7401, 0.4844], ["As", "4e", 0.2988, 0.061, 0.69], ["H", "4e", 0.1379, 0.6545, 0.6307]], "relaxed_in": "r²SCAN+rVV10", "starting_structure": "a calculated one from the Alexandria database"}, "ground_state": {"method": "r²SCAN+rVV10", "program": "dft", "energy_above_hull_meV_per_atom": 16, "magnetic_order": "none"}, "run_times": {"this_property": ["r²SCAN+rVV10 single point with band energies, 6 runs (16 atoms, 24 k-points): from 6 s (bands at 44 k-points) to 22 s (bands at 272 k-points) on 16 vCPUs (AMD EPYC), summing to 90 s.", "r²SCAN+rVV10 single point with band energies (16 atoms, 24 k-points, bands at 1 k-point): 10 s on 4 vCPUs (AMD EPYC).", "BoltzTraP2, band interpolation and Boltzmann transport (16 atoms, 7 bands, 651 irreducible k-points): 19 s on 4 vCPUs (Intel Xeon).", "Together these used 26 vCPU-minutes."]}}